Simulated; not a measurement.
{"step": "MoO2Br2* → MoOBr2* + O*", "covered_by": "H*, 9 in the cell, or 7.3 a nm²", "face": "tetragonal MoSi₂(112)", "about": "Part of a network of reactions for the thermal atomic layer deposition of MoSi2 on itself. The slab was cut from the crystal at rev-vdW-DF2's lattice (a = 3.215, c = 7.867 Å), and is 8.3 Å thick, with its lowest 57% of atoms held and Si outermost. In rev-vdW-DF2 it had the lowest surface energy of 19 endings of 9 low-index faces that aren't polar, each in its smallest cell, at chemical potentials midway between those of the film's equilibria with its two neighbouring solids. In rev-vdW-DF2's tests of this slab with Cl, CO and an adatom, a finer k-mesh than the energies' moved an energy of adsorption by up to 0.02 eV (1.8%), a wider cell (where the site was the same) by 0.03 eV (2.3%), and more held layers by 0.09 eV (7.4%), where the percentages are of those energies' mean size. Its outer atoms shift off their symmetric places, in patterns that lie within 0.02 eV a cell of one another. The film is taken to be this form of the crystal, though it may grow in another, or be amorphous.", "method": "Plane-wave PAW DFT in our DFT code. rev-vdW-DF2 made the structures and vibrations, from starts that learned potentials proposed, and r²SCAN+rVV10, optB88-vdW and RPBE are single points on those structures. optB88-vdW is close kin to rev-vdW-DF2, so their agreement shows little. RPBE has no dispersion, so it binds large fragments too weakly, to the slab and to each other. A star marks what is adsorbed. Energies are electronic, with no zero-point energy unless they say so. PET-MAD ran with D3 dispersion. The slab is Mo24Si60, with its lowest 48 atoms held, in a cell of 1.24 nm² by 25 Å, with a dipole correction. Its k-mesh is 2×2 shifted for structures and 3×3 for energies, which are extrapolated from a Gaussian smearing of 0.2 eV. Each energy had a search for lower electronic states. rev-vdW-DF2's also tested for a magnet, and the other methods have spin only where it found one. In a bond or a structure the slab's atoms are marked (s) and the layer's (l), and z is from the slab's highest atom under the layer alone. Atoms count as bonded within 1.22 times the sum of their covalent radii plus 0.1 Å, and hollows of different stacking aren't told apart. Wavenumbers are with the slab held still, so by the reduced mass the stretch of a bond to one of its atoms is too low, by up to about half where that atom is much the lighter. The layer is held still too, so the stretch of a heavy atom's bond to one of its light atoms can be several times too low. The layer's copies are spectators, and whatever the equation names is added to them. Every structure has that same count, which stay whole on the slab but are arranged anew, and its energy is taken against the layer alone, as its own search arranged it, which needn't be the lowest way. What is added can squeeze the spectators into the rest of a small cell, which can cost more than on a wide face at this coverage. Only a metal atom that is added, bare or in a complex, may bond to spectators, and not if one of its ligands is their like. Any other bond to one counts as another species, and so as another step. Whether such a layer would form, or last at a process's temperature, isn't tested here. Each reactant and product is at its lowest found, in a cell of its own with the whole layer. But MoO2Br2* was sought by landing the free molecule, so a lower form may lie behind a barrier. A path may pass through such a form, and the values still count from the given one.", "the_layer_alone_in_rev-vdW-DF2": {"copies_by_their_bonds": {"H to 1 Si": 6, "H to 1 Mo and 1 Si": 3}}, "search": "The learned potential PET-MAD began 18 scans and 40 guesses with the bonds half made, tried tops in 112 further arrangements of the spectators, and refined the lowest. DFT tried 2 of its lowest paths, and a lower one may exist. Moves between sites, of the spectators too, are taken to be faster than the step.", "known_errors": ["Against 15 barriers of small molecules on Ru, Rh, Ir and NiAl, derived from measurements (three are those of functionals that match molecular beams, one of them RPBE), the mean absolute error was 0.41 eV (46% of the mean size) in rev-vdW-DF2, 0.50 (55%) in r²SCAN+rVV10, 0.35 (39%) in optB88-vdW and 0.16 (18%) in RPBE. On average rev-vdW-DF2 put the 7 from the gas 0.56 eV (77%) too low, the 5 splittings on the surface 0.29 eV (31%) too low and the 3 recombinations 0.28 eV (22%) too high. In rev-vdW-DF2, 29 differences between them of over 0.2 eV (0.87 on average) were 58% off, and 86% had the right sign. So rev-vdW-DF2 missed our pass mark (0.2 eV and 25%, with differences under 50% off and 85% right in sign). RPBE met it. Trends between faces are barely tested. No measured case had a halogen, a precursor or a large ligand, or was on Mo or a silicide.", "In all 26 whole reactions that were checked against tabulated enthalpies (of metal halides, carbonyls and RuO₄), all four methods put the way from the gaseous precursor to the film too far uphill, by a mean 1.6 to 1.9 eV a molecule (47% to 57% of the mean size). Their spread doesn't show this error, and how it's shared among the steps is unknown.", "That check is of clean faces. Among spectators only two values were checked, water's binding among O on Ru and CO's barrier to burning among O on Rh (with 0.44 of a layer, against the measured 0.5), and the mean absolute error was 0.18 eV (20% of the mean size) in rev-vdW-DF2, 0.33 (37%) in r²SCAN+rVV10, 0.18 (21%) in optB88-vdW and 0.27 (30%) in RPBE. These are too few for a pass.", "A lower arrangement may exist. A fragment that is no step's reactant has seldom had such a start.", "Of 161 random states and tops on covered faces, a search twice as long from another seed found one lower by over 0.1 eV for 29 (18%), by 1.12 eV at most, and only a higher one for 25. It found one for 1 of the 2 that had none.", "In 14 random cases with no spin in the narrower cells, VASP's r²SCAN+rVV10 gave the saddles' heights over their two ends within 0.008 eV of this program's on average (1.0% of their mean size), and 0.04 eV at worst."], "outcome": "The top is a saddle that was converged on DFT's forces, with a negative curvature along its mode. DFT relaxations from its two sides gave the structures before and after it. Those could stop at 0.05 eV/Å, so either may be a shelf and no true minimum.", "top_above_the_reactants_eV": {"covered": {"rev-vdW-DF2": 0.68, "r²SCAN+rVV10": 0.77, "optB88-vdW": 0.62, "RPBE": 0.62, "range": "0.15 eV, 22% of their mean size (0.15 eV without RPBE)"}, "clean": {"rev-vdW-DF2": 0.28, "r²SCAN+rVV10": 0.01, "optB88-vdW": 0.36, "RPBE": 0.4}}, "top_above_the_free_molecule_eV": {"covered": {"rev-vdW-DF2": -2.23, "r²SCAN+rVV10": -2.63, "optB88-vdW": -2.3, "RPBE": -0.25, "range": "2.38 eV, 128% of their mean size (0.40 eV without RPBE)", "signs": "agree"}, "clean": {"rev-vdW-DF2": -2.76, "r²SCAN+rVV10": -3.32, "optB88-vdW": -2.74, "RPBE": -1.03}}, "rise_of_the_top_from_the_clean_face_eV": {"rev-vdW-DF2": 0.53, "r²SCAN+rVV10": 0.69, "optB88-vdW": 0.44, "RPBE": 0.79, "range": "0.35 eV, 57% of their mean size (0.25 eV without RPBE)", "signs": "agree"}, "entrance": "PET-MAD pressed the molecule through the layer onto the slab and lifted it off in several ways, and DFT relaxed only the highest point of the lowest one or two, with the height of its centre held and springs that keep its bonds from stretching far, which can raise it. A point whose layer then moved by over 0.8 Å is passed over, so the easiest way in may be lower. It lay 1.7 Å from the slab, and at -0.56 eV against the free molecule in rev-vdW-DF2. So no clear barrier over the gas was seen, but the potential may hide one further in. In rev-vdW-DF2 it takes 0.6 eV/Å to hold it there, so it's on a steep slope, and the top lies elsewhere. The layer moved by up to 0.4 Å in that relaxation, so a point further in may lie higher.", "rates": {"about": "By transition-state theory, at kT/h over the highest in free energy of the top and the two sides, with no tunnelling, diffusion or count of equivalent paths. Where two fragments meet, a constant is per site, and is to be multiplied by both coverages. The adsorbate's atoms vibrate harmonically on a rigid slab, with imaginary modes and those under 50 cm⁻¹ raised to that, which understates the entropy of what is loosely bound. They leave out the layer's own vibrations and the entropy of its arrangements. The products apart have no energy here, so no rise to them is counted.", "°C": [200, 300, 400], "forward": {"rev-vdW-DF2_zero_point_change_to_the_top_eV": -0.02, "rev-vdW-DF2_prefactor_over_the_top_at_300_°C_per_s": "1.2e+13", "log10_rate_constant_per_s": {"rev-vdW-DF2": [6.1, 7.3, 8.2], "r²SCAN+rVV10": [5.1, 6.5, 7.5], "optB88-vdW": [6.7, 7.9, 8.7], "RPBE": [6.7, 7.8, 8.6], "range": [1.6, 1.4, 1.2], "range_without_RPBE": [1.6, 1.4, 1.2]}}, "from_the_gas": {"about": "Of an ideal gas that is trapped at every collision, and then either leaves or takes this step, on 15 sites a nm². It assumes a free way to where the path begins, which may be a ready hole in the layer, so the real chance may be orders of magnitude lower.", "collisions_per_site_and_s_at_10_Pa": [4800.0, 4300.0, 4000.0], "log10_chance_per_collision_if_the_way_in_is_free": {"rev-vdW-DF2": [0.0, 0.0, 0.0], "r²SCAN+rVV10": [0.0, 0.0, 0.0], "optB88-vdW": [0.0, 0.0, 0.0], "RPBE": [-3.9, -4.2, -4.3], "range": [3.9, 4.2, 4.3], "range_without_RPBE": [0.0, 0.0, 0.0]}}}, "in_rev-vdW-DF2": {"apart": {"MoO2Br2*": "Mo to 2 Mo and 5 Si; Br to 1 Si; O to 1 Mo and 1 Si; O to 2 Si"}, "along_the_path": {"before": {"eV_against_the_top_on_the_structures_mesh": -0.62, "parting_Mo1–O5_Å": 2.13, "bonded": "Mo to 2 Mo and 5 Si; Br to 1 Si; O to 1 Mo and 1 Si; O to 2 Si"}, "top": {"eV_against_the_top_on_the_structures_mesh": 0.0, "parting_Mo1–O5_Å": 2.72, "bonded": "Mo to 2 Mo and 5 Si; Br to 1 Si; O to 1 Mo and 1 Si; O to 2 Si"}, "after": {"eV_against_the_top_on_the_structures_mesh": -0.75, "parting_Mo1–O5_Å": 3.16, "bonded": "Mo to 2 Mo and 4 Si; Br to 1 Si; O to 1 Mo and 1 Si; O to 1 Mo and 2 Si"}}, "at_the_top": {"bonds_to_the_slab_Å": {"Mo1–Si(s)": [2.46, 2.52, 2.53, 2.65, 3.1], "Mo1–Mo(s)": [3.11, 3.15], "Br3–Si(s)": [2.36], "O4–Si(s)": [1.7], "O4–Mo(s)": [2.12], "O5–Si(s)": [1.72, 1.73]}, "own_bonds_Å": {"Mo1–Br2": 2.53, "Mo1–Br3": 2.76, "Mo1–O4": 2.1}, "bader_charge_e": -3.06, "bader_charges_e": {"Mo1": 0.83, "Br2": -0.48, "Br3": -0.51, "O4": -1.34, "O5": -1.56}, "work_function_eV": {"the_layer_alone": 4.85, "with_it": 5.31}, "wavenumbers_cm-1": "183i 33 50 58 90 132 161 192 202 254 339 424 500 583 653", "to_the_nearest_spectators_Å": ["O5–H(l) 2.55", "Br2–H(l) 2.96", "Br3–H(l) 3.36"], "structure_Å": "Mo1 0.00 0.00 0.60; Br2 1.31 0.18 2.76; Br3 -2.02 0.91 2.25; O4 1.20 -1.70 0.34; O5 -1.26 -2.39 0.96; Si(s) -0.09 -0.14 -1.93; Mo(s) 2.31 -0.90 -1.28; Mo(s) -0.87 2.29 -1.37; Si(s) -1.74 -1.65 -0.53; Si(s) 1.48 1.58 -0.56; Si(s) 0.28 -3.09 0.68; Si(s) -2.32 0.69 -0.08; H(l) 0.72 -3.59 2.01; H(l) 3.88 0.91 1.50; H(l) -4.31 2.41 0.30"}}, "doubts": ["Some of these results are doubtful; see the notes after them."], "notes_on_the_results": {"doubts": ["MoO2Br2*, with the layer, moves an atom of the slab by about 1.28 Å, so it doesn't simply lie on the face as that was cut.", "In rev-vdW-DF2 3 of 5 starts of MoO2Br2* on the clean face didn't stay as they were. The lowest of those became MoO2* + 2 Br*, 1.08 eV below the given state, which may be short-lived.", "The top, with the layer, moves an atom of the slab by about 1.25 Å, so it doesn't simply lie on the face as that was cut."]}, "run_times": ["a search for a fragment's layers with the learned potential PET-MAD (113 atoms): 2,880 s on 16 vCPUs (AMD EPYC).", "anneals by molecular dynamics, and relaxations with a learned potential, and not DFT (93 atoms): 134 s on one shared H100.", "relaxations with a learned potential, and not DFT (93 atoms): 2 s on one shared H100.", "rev-vdW-DF2 relaxation of a slab in our DFT code, 5 runs (93 atoms): 46 to 146 s each on 16 vCPUs (AMD EPYC, Intel Xeon).", "rev-vdW-DF2 single point on a slab in our DFT code, with a search for lower electronic states, 4 runs (93 to 98 atoms): 22 to 454 s each on 16 vCPUs (AMD EPYC, Intel Xeon).", "a search for a fragment's poses with the learned potential PET-MAD (89 atoms): 1,101 s on 16 vCPUs (AMD EPYC).", "a search for a step's saddles with the learned potential PET-MAD, 2 runs (89 to 98 atoms): 1,694 to 2,117 s each on 16 vCPUs (AMD EPYC, Intel Xeon).", "a search for a fragment's poses among spectators with the learned potential PET-MAD (98 atoms): 744 s on 16 vCPUs (AMD EPYC).", "rev-vdW-DF2 search for a saddle and its ends in our DFT code, with the learned potential PET-MAD choosing the steps (98 atoms): 562 s on 16 vCPUs (AMD EPYC).", "r²SCAN+rVV10 single point on a slab in our DFT code, with a search for lower electronic states, 2 runs (93 to 98 atoms): 134 to 157 s each on 16 vCPUs (AMD EPYC).", "optB88-vdW single point on a slab in our DFT code, with a search for lower electronic states, 2 runs (93 to 98 atoms): 42 to 68 s each on 16 vCPUs (AMD EPYC, Intel Xeon).", "RPBE single point on a slab in our DFT code, with a search for lower electronic states, 2 runs (93 to 98 atoms): 31 to 32 s each on 16 vCPUs (AMD EPYC).", "rev-vdW-DF2 force constants of an adsorbate by finite differences in our DFT code (98 atoms): 945 s on 16 vCPUs (Intel Xeon)."]}